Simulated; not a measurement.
{"formula": "Eu4CmO(BO3)3", "space_group": "Cm", "property": "refractive index and optical absorption", "method": {"name": "r²SCAN by independent particles, moved to HSE06's gap, without excitons, local fields, phonons or spin–orbit coupling", "program": "dft"}, "notes": ["Optical spectrum by independent particles, in the DFT code with r²SCAN, without excitons, local fields, phonons or spin–orbit coupling. Every transition is moved up by 1.65 eV, which makes the least direct gap 1.76 eV, as in HSE06. That is also its band gap.", "The remaining notes are on the crystal's structure and ground state.", "Nearly all the compounds of Cm from which the hull is built are copies of like elements' compounds, so a missing competing phase is likelier than usual.", "r²SCAN can make the volume of a compound of divalent Eu 5% too small.", "r²SCAN puts europium's filled 4f states too high, so the real gap may be much wider than r²SCAN's.", "With spin–orbit coupling a gap in r²SCAN is usually too narrow, so it needn't be nearer the real one than the gap without.", "r²SCAN can choose the wrong magnetic order, or give one to a crystal that really has none."], "caution": "Some of these results are doubtful; see the notes after them.", "values": {"refractive_index_at_589_nm": null, "onset_of_direct_absorption_at_1_per_μm_eV": null}, "structure": {"cell": {"a": 8.401, "b": 16.496, "c": 3.747, "beta": 101.73}, "sites": [["Eu", "4b", 0, 0.1105, 0], ["Eu", "4b", 0.1142, 0.3175, 0.3204], ["Cm", "2a", 0.3624, 0, 0.6739], ["B", "2a", 0.7316, 0, 0.3712], ["B", "4b", 0.3064, 0.1928, 0.7533], ["O", "2a", 0.198, 0, 0.1001], ["O", "2a", 0.5633, 0, 0.2851], ["O", "4b", 0.1531, 0.1727, 0.5648], ["O", "4b", 0.3158, 0.4275, 0.4151], ["O", "4b", 0.3311, 0.2638, 0.9489], ["O", "4b", 0.4369, 0.1413, 0.7419]], "relaxed_in": "r²SCAN", "starting_structure": "a guess, made by putting other elements into another crystal's structure, with its cell estimated from like compounds, by learned potentials and a fit to DFT's volumes"}, "ground_state": {"method": "r²SCAN", "program": "dft", "energy_above_hull_meV_per_atom": 22, "magnetic_order": "ferrimagnetic"}, "notes_on_the_results": {"notes": ["The unshifted direct gap is under 0.15 eV. The dipoles grow as one over that gap, and a shift doesn't shrink them, so the absorption near the edge can be far too high. So none of the figures in these notes is given as a value.", "The transition across r²SCAN's least direct gap, at Γ, is forbidden or nearly so: its Kane energy 2|p|²/m is under 0.01 eV. No transition at that point up to 3.0 eV higher has a mean Kane energy of 1 eV.", "Averaged over polarisations, absorption reaches 1 per μm (10⁴ cm⁻¹) at 1.82 eV, which is 0.05 eV above the band gap of 1.76 eV, and 10 per μm at 2.13 eV. At 589 nm (2.10 eV) it is 8.8 per μm.", "Some polarisation reaches 1 per μm at 1.81 eV, and at 1.93 eV all of them do, a spread of 0.12 eV. The first polarisation lies at 9° from c and the last nearly perpendicular to the bc plane, 85° apart.", "Up to 9 eV, the mean ε₂, smoothed by 0.1 eV, has peaks of 3.5 at 2.7 eV and 1.7 at 3.8 eV.", "With the ions held, the mean permittivity is 4.33 in the static limit, for a long-wave index of 2.08 and a birefringence of 0.079. At 589 nm the mean refractive index is 2.45 (2.32 at 6° from a, 2.53 nearly perpendicular to the ab plane and 2.49 along b), with a birefringence of 0.207. That photon's energy lies above the direct gap, so the index there is the real part of a complex one, and can change fast with the wavelength. The mean index doesn't rise from 656 nm to 486, where it is 2.48 and 2.43, so it has no Abbe number.", "Sunlight (AM1.5G) offers 20.7 mA/cm² above the band gap of 1.76 eV, of which a film 500 nm thick on a mirror, with no reflection at its front, absorbs 19.4. With only the radiative loss of a perfect absorber with that gap, the film's efficiency would be 26.1%.", "The shift exceeds the gap that it corrects, so the strength of the absorption near the edge is uncertain. In a magnet one shift for all transitions is crude, and those within an ion's own shell, which colour many such crystals, are missing. Local fields, which are strong in a molecule or a molecular ion, would lower the index most along its bonds, and can halve the birefringence. With Cm, spin–orbit coupling could lower the edge by anything from almost nothing to about 1.2 eV, and no value from this spectrum is corrected for that. If p, d or f levels of Cm form a band edge, spin–orbit coupling mixes them, which can brighten a weak or forbidden transition, though not one that parity forbids, and can shrink the spread between polarisations. r²SCAN misplaces the f levels of Eu and Cm, so the transitions from or to them are unreliable.", "The remaining notes are on the crystal's structure and ground state.", "Going by its formulas, the lowest mixture of competing phases holds more trivalent Eu than the crystal does. r²SCAN binds that ion too weakly, and so puts the crystal too low against that mixture."], "on_the_method": {"known_error": "Our tests don't cover a spectrum that fails its checks."}}, "run_times": {"this_property": ["HSE06 single point with band energies (18 atoms, 32 k-points, bands at 3 k-points, spin-polarised): 5.7 min on 16 vCPUs (Intel Xeon).", "r²SCAN single point with independent-particle optics, 2 runs (18 atoms, 160 k-points, spin-polarised): 4.7 min (1 k-point for the optics, 82 empty bands) and 20 min (115 empty bands, k·p interpolation between the k-points) on 16 vCPUs (Intel Xeon).", "Together these used 8.2 vCPU-hours."]}}